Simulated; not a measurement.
{"formula": "LiCa3OsO6", "space_group": "R-3c", "property": "relaxed structure and ground state", "method": {"name": "r²SCAN+D3", "program": "dft", "in_general": "The crystal is relaxed with density functional theory in a plane-wave PAW code, using r²SCAN+D3, with spin. That is r²SCAN, a meta-GGA functional, with the D3(BJ) correction for dispersion forces. DFT starts from a learned potential's guess (PET-MAD or PET-OMat) where that lies near the starting structure, and from the starting structure too where the guess goes far. A few collinear magnetic orders are tried wherever a moment survives, and the relaxation keeps the starting symmetry unless such an order lowers it. All this is at 0 K, for perfectly ordered crystals, without zero-point energy, spin–orbit coupling or a Hubbard U. D3 adds an attraction between pairs of atoms, whose strength goes by their elements and their numbers of neighbours. It is used with Becke–Johnson damping and without its three-body term. D4 has one, but its pair terms differ too, since they depend on charges and have other fitted numbers. In the binding between layers, chains or molecules, that difference outweighed the triples in about half of 38 crystals that we compared. For some elements the pairs' strength can change abruptly with the number of neighbours, which put steps of up to 75 meV per atom in the energies of their measured crystals as we scaled the cells. Such steps turned up with Cr, Mn, Fe, Co, Ni, Ge, Mo, Tc, Ru, Pd, In, Sn, W, Re, Tl and Pb, though seldom with some of them."}, "values": {"volume_Å3_per_atom": 11.91, "density_g_per_cm3": 5.24, "formation_energy_eV_per_atom": -2.573, "band_gap_eV": 1.45, "least_direct_gap_eV": 1.45, "magnetic_order": "antiferromagnetic", "net_spin_moment_μB_per_formula_unit": 0.0, "largest_atomic_spin_moment_μB": 1.3}, "structure": {"cell": {"a": 9.212, "c": 10.698}, "sites": [["Li", "6a", 0, 0, 0.25], ["Ca", "18e", 0.3555, 0, 0.25], ["Os", "6b", 0, 0, 0], ["O", "36f", 0.0283, 0.1848, 0.3931]], "relaxed_in": "r²SCAN+D3", "starting_structure": "a measured one from the Crystallography Open Database", "before_relaxation": {"space_group": "R-3c", "cell": {"a": 9.274, "c": 10.78}, "sites": [["Li", "6a", 0, 0, 0.25], ["Ca", "18e", 0.3543, 0, 0.25], ["Os", "6b", 0, 0, 0], ["O", "36f", 0.0277, 0.1835, 0.3943]]}}, "measured": ["Measured at 290 K: a = 9.274 Å and c = 10.780 Å (Shi et al., Journal of the American Chemical Society, 2010; COD 4102563). The relaxed volume is 2.1% smaller. In the measured cell, the relaxed fractional coordinates put every atom within 0.02 Å of its measured place."], "notes_on_the_results": {"notes": ["Relaxed LiCa₃OsO₆: space group R-3c, 22 atoms in the primitive cell, 11.91 Å³ per atom, 5.24 g/cm³", "Neighbours: Li has 6 O at 2.21 Å [distorted LiO₆ trigonal prism]. Ca has 8 O at 2.30 to 2.72 Å. Os has 6 O at 1.96 Å [OsO₆ octahedron]. O has 1 Os at 1.96 Å, 1 Li at 2.21 Å and 4 Ca at 2.30 to 2.72 Å. The shortest Li–Os distance is 2.67 Å, Ca–Os 3.10 Å, Li–Ca 3.27 Å and Ca–Ca 3.47 Å.", "Formation energy: −2.573 eV per atom, from bcc Li (space group Im-3m), fcc Ca (space group Fm-3m), hcp Os (space group P6_3/mmc) and O₂ molecules.", "Magnetism: antiferromagnetic, with no net moment. Spins are opposed in all of the Os–Os pairs at 5.35 Å and in all at 5.61 Å. The spins form alternating (101) layers, 3.2 Å apart. The moments within atomic spheres, whose radii are about 0.4 of each atom's shortest bond and so grow with it, are Os ±1.30, O ±0.11 μB.", "This is the lowest state found from seven collinear starts. On the structure relaxed from parallel spins, rougher runs with fewer k-points give the states these energies in meV per Os, by the share of Os–Os pairs that are opposed: this order (all at 5.35 Å, all at 5.61 Å and none at 6.40 Å), −53; all at 5.35 Å, 1/3 at 5.61 Å and 2/3 at 6.40 Å, −38; half at 5.35 Å, half at 5.61 Å and all at 6.40 Å, −33; half at 5.35 Å, half at 5.61 Å and 1/3 at 6.40 Å, −29; parallel, 0. With the full k-points, and relaxed only where that promised a gain, this state lies 53 meV per Os below parallel spins. Relaxing this order promised next to no gain, so its structure is the one to which the parallel start relaxed. The list leaves out further states, from −23 up.", "Band gap (r²SCAN+D3): 1.45 eV, direct, at the zone-boundary point k = (0.5, 0, 0.5). Here k is in the reciprocal axes of the conventional cell."]}, "run_times": {"this_calculation": ["The learned potential PET-MAD, first guess at the structure, which DFT may not use (22 atoms): 15 s on 4 vCPUs (Intel Xeon).", "r²SCAN+D3 single point, 5 runs (22 atoms): from 16 s (54 k-points, light settings) to 27 s (4×4×4 k-mesh, spin-polarised, light settings) on 4 vCPUs (Intel Xeon), summing to 2.0 min.", "r²SCAN+D3 single point, 7 runs (spin-polarised): from 15 s (22 atoms, 175 k-points) to 50 s (44 atoms, 3×3×3 k-mesh, light settings) on 16 vCPUs (Intel Xeon), summing to 3.4 min.", "r²SCAN+D3 relaxation (22 atoms, 108 k-points, spin-polarised, 7 steps): 21 s on 16 vCPUs (Intel Xeon).", "r²SCAN+D3 single point with band energies, 2 runs (22 atoms, 175 k-points, spin-polarised): 26 s (bands at 14 k-points) and 30 s (bands at 47 k-points) on 16 vCPUs (Intel Xeon).", "s-dftd3, D3 dispersion energies at several volumes (22 atoms): 2 s on 4 vCPUs (AMD EPYC).", "Together these used 84 vCPU-minutes."]}}